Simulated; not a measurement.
{"formula": "Ir2S3", "space_group": "Pbcn", "property": "point defect", "of": {"defect": "S vacancy", "site": ["S", "4c", 0, 0.5452, 0.25]}, "method": {"name": "r²SCAN supercell at one k-point, searched from several starting structures in PBEsol, corrected for its size, and set against HSE06's band edges", "program": "VASP 6.6.1, with our DFT code for the band edges and the permittivity, and pydefect 0.10.1 for the correction", "known_error": "Seven anion vacancies' levels were 0.6 eV from measured ones on average; formation energies were 0.5 eV off for Schottky and Frenkel pairs, nearly all in halides, and a like calculation of neutral oxygen vacancies was 0.8 eV off."}, "caution": "Some of these results are doubtful; see the notes after them.", "values": {"host_band_gap_eV": 1.78, "stable_charges": null, "transition_levels": [{"charges": "0/-2", "above_valence_band_eV": null, "below_conduction_band_eV": null}], "formation_energy_with_fermi_level_at_valence_band_top_eV": {"0": 2.28, "-2": 4.92}, "formation_energy_with_fermi_level_in_mid_gap_eV": 2.28, "growth_for_these_energies": {"favours_the_defect": "most", "chemical_potentials_from_elements_at_0_K_eV": {"S": -0.84}, "in_equilibrium_with": ["elemental Ir"]}, "opposite_growth": {"chemical_potentials_from_elements_at_0_K_eV": {"S": -0.6}, "in_equilibrium_with": ["solid IrS₂ from the Materials Project"], "adds_to_formation_energy_eV": 0.25}}, "structure": {"cell": {"a": 8.502, "b": 6.027, "c": 6.167}, "sites": [["Ir", "8d", 0.1078, 0.2493, 0.0297], ["S", "4c", 0, 0.5452, 0.25], ["S", "8d", 0.1502, 0.1093, 0.391]], "relaxed_in": "r²SCAN", "starting_structure": "a calculated one from the Materials Project"}, "ground_state": {"method": "r²SCAN", "program": "our DFT code", "energy_above_hull_meV_per_atom": 0, "magnetic_order": "none"}, "notes_on_the_results": {"notes": ["Charges from +2 to −2 were calculated, in a supercell of 80 atoms whose images lie 12.1 Å apart. There, at one mean-value k-point, away from Γ, VASP relaxed 14 defect structures with PBEsol, and then, with r²SCAN, the best at each charge that the defect held. A relaxation stops, often at its first step in the second functional, once it is predicted to gain under 4 meV more in the first or 8 meV in the second, and that gain is counted. One that runs out of steps may have up to 50 meV left. The size correction (after Kumagai and Oba) uses a static permittivity of 16.7 to 18.4 by axis. Of two sites it is on the one that is lowest at a charge of +2, by 0.33 eV in PBEsol. Its other charges were started only there, and on another site its levels may differ.", "Aligned by the mean electrostatic potential, HSE06's valence-band top lies 0.42 eV below r²SCAN's, and its conduction-band bottom 0.32 eV above r²SCAN's, whose gap is 1.04 eV with the supercell's settings. These values leave out spin–orbit coupling, which narrows the ground state's gap by 0.04 eV. Unless it is said below, a deep level stays put while those edges move, so its depth changes by that edge's shift.", "It isn't known whether the defect can turn positive.", "At a charge of 0, its 4 nearest Ir (at first 2.31 to 2.42 Å away) move about 0.05 Å inwards. At a charge of −2, its 4 nearest Ir (at first 2.31 to 2.42 Å away) move by up to 0.9 Å inwards.", "The following capture's numbers are only for information, and aren't settled, since the energy of one of its two charges isn't. At a charge of −2 the defect can capture a hole from the valence-band top, which frees 1.04 eV. The atoms then move, by 11.4 amu^½ Å in mass-weighted distance, and give 0.39 eV to phonons, so the emission peaks at 0.65 eV. By the forces that set off that motion, the phonons' mean energy is 12 meV, and so the Huang–Rhys factor is 32. That makes the band 0.16 eV wide at half its height in the cold, and 0.34 eV at 300 K. The two states' parabolas cross 0.27 eV up, which is the classical barrier to capture without light. Any error in HSE06's gap passes into these energies. This capture is at the level (−1/−2), 1.04 eV above the valence-band top and 0.73 eV below the conduction-band bottom. That isn't among the levels above, since the state at a charge of −1 seems to miss being stable by 0.28 eV (which isn't settled) where it comes nearest. In that state, with one unpaired electron and 53% of the atoms' spin on two Ir, its 4 nearest Ir (at first 2.31 to 2.42 Å away) move about 0.05 Å inwards. Stiff modes rule the phonons' mean energy, so the Huang–Rhys factor is a lower bound. In our tests in GaN, this method's emission peaks were 0.15 to 0.9 eV too low.", "This method gives each carrier all of its band edge's move from r²SCAN to HSE06, or none of it, though a carrier may really take a part. Carriers in a wide orbital are given all of it, which raises the calculated state by 0.8 eV at a charge of +2, 0.4 eV at +1 and 0.3 eV at −1, and may be too much. So the energy at a charge of +2, +1 or −1 turns on that, and isn't settled. That leaves the list of stable charges and the level (0/−2) unsettled.", "The charge +1 would be stable if its energy weren't taken to move with the valence-band top from r²SCAN to HSE06. In our runs HSE06 gave about two thirds of such defects a positive charge, so any level near that band may be wrong, and +1 may be stable.", "These numbers aren't settled, and are only for information. The charges that came out stable are 0 and −2. With the Fermi level at the valence-band top, the formation energy came out at 2.59 eV at a charge of +2, 2.34 eV at +1 and 3.88 eV at −1. Counted from the valence-band top, the runs put the level (0/−2) at 1.32 eV.", "Another form of this crystal is 1 meV per atom lower, so this one may be unstable to a distortion that this supercell can't hold.", "The remaining notes are on the crystal's structure and ground state.", "At its size, the gap in r²SCAN is typically 20 to 40% too narrow, by our tests, and can be under half the real one."]}, "run_times": {"this_property": ["Our DFT code, r²SCAN single point (20 atoms, 36 k-points): 16 s on 4 vCPUs (AMD EPYC).", "Our DFT code, HSE06 single point with band energies (20 atoms, 64 k-points, bands at 3 k-points): 4.0 min on 16 vCPUs (AMD EPYC).", "Our DFT code, r²SCAN single point with band energies (20 atoms, 64 k-points, bands at 4 k-points): 18 s on 4 vCPUs (AMD EPYC).", "Our DFT code, r²SCAN DFPT Γ-point phonons, permittivity and Born charges with their ground state (20 atoms, 72 k-points, further k-points of its own for the field's response): 2.4 min on 16 vCPUs (AMD EPYC).", "pydefect, finite-size charge corrections, 17 runs: 2 to 3 s each on 4 vCPUs, summing to 39 s.", "Its runs, timed or not, include those on the perfect crystal, and any on an element, but not those behind its hull of competing phases."]}}